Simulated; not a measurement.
{"formula": "Zn2NiWO6", "space_group": "P2_1/c", "property": "refractive index and optical absorption", "method": {"name": "r²SCAN+U by independent particles, moved to HSE06's gap, without excitons, local fields, phonons or spin–orbit coupling", "program": "dft", "known_error": "We have no test on magnets, and in our tests on 54 other crystals with direct gaps over 1.2 eV, it missed the refractive index measured below the gap by 3% on average."}, "notes": ["In a magnet one shift for all transitions is crude, and those within an ion's own shell, which colour many such crystals, are missing. If p, d or f levels of W form a band edge, spin–orbit coupling mixes them, which can brighten a weak or forbidden transition, though not one that parity forbids.", "Spin–orbit coupling, which is left out, narrows the band gap by an estimated 0.08 eV, and may move the onsets by as much.", "The onsets share the error of HSE06's gap. In our tests on 44 magnetic insulators of 3d metals, HSE06 missed the measured gap, mostly an edge of absorption, by 0.7 eV on average, and was usually too wide.", "The remaining notes are on the crystal's structure and ground state.", "In our tests on oxides of divalent Mn or Ni, the gap in r²SCAN with a U was mostly too narrow, by up to 1.8 eV.", "r²SCAN+U can choose the wrong magnetic order, or give one to a crystal that really has none."], "structure": {"cell": {"a": 5.164, "b": 5.19, "c": 9.149, "beta": 123.45}, "sites": [["Zn", "4e", 0.2331, 0.0324, 0.7426], ["Ni", "2a", 0, 0, 0], ["W", "2d", 0.5, 0, 0.5], ["O", "4e", 0.1456, 0.0846, 0.2624], ["O", "4e", 0.236, 0.6687, 0.0545], ["O", "4e", 0.4218, 0.1869, 0.0777]], "relaxed_in": "r²SCAN+U (U = 2.4 eV on Ni and 3 eV on W)", "starting_structure": "a calculated one from the Materials Project"}, "values": {"refractive_index_at_long_wavelengths": 2.3, "electronic_permittivity": 5.3, "refractive_index_at_589_nm": 2.4, "refractive_index_at_589_nm_by_polarisation": {"at 56° from c": 2.31, "along b": 2.43, "at 22° from a": 2.46}, "birefringence_at_long_wavelengths": 0.125, "birefringence_at_589_nm": 0.15, "abbe_number": 17, "onset_of_direct_absorption_at_1_per_μm_eV": 3.72, "onset_above_band_gap_eV": 0.12, "onset_of_direct_absorption_at_10_per_μm_eV": 4.08, "direct_absorption_at_589_nm_per_μm": 0, "efficiency_of_an_ideal_solar_cell_0.5_μm_thick_by_direct_absorption_percent": 0.5}, "ground_state": {"method": "r²SCAN+U", "program": "dft", "energy_above_hull_meV_per_atom": 87, "magnetic_order": "antiferromagnetic"}, "notes_on_the_results": {"notes": ["Every transition is moved up by 0.84 eV, which makes the least direct gap 3.67 eV, as in HSE06. The band gap in HSE06 is 3.60 eV, and without phonons nothing is absorbed between the two.", "The transition across r²SCAN+U's least direct gap is weak: its Kane energy 2|p|²/m is 0.10 eV, as a mean over polarisations. Several states lie at each end, and the Kane energy is summed over those at one end. The first transition at that point whose mean Kane energy is 1 eV or more lies 0.60 eV higher.", "The polarisations' onsets lie close together: their spread, from where one reaches 1 per μm to where all do, is 0.02 eV.", "Up to 11 eV, the mean ε₂, smoothed by 0.1 eV, has a peak of 9.2 at 4.8 eV."]}, "run_times": {"this_property": ["HSE06 single point with band energies (40 atoms, 16 k-points, bands at 1 k-point, spin-polarised): 88 s on 16 vCPUs (AMD EPYC).", "r²SCAN+U single point with independent-particle optics (40 atoms, 96 k-points, 323 bands, k·p interpolation between the k-points, spin-polarised): 3.2 min on 16 vCPUs (AMD EPYC).", "r²SCAN+U single point with independent-particle optics (40 atoms, 96 k-points, 1 k-point for the optics, 97 empty bands, spin-polarised): 95 s on 16 vCPUs (AMD EPYC).", "Together these used 1.7 vCPU-hours."]}}